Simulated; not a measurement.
{"formula": "Ca4Ag2Ge", "space_group": "R-3m", "property": "electric field gradients and quadrupole couplings", "method": {"name": "r²SCAN", "program": "dft", "known_error": "In our tests on 74 crystals, 83 quadrupole couplings of various elements lay typically 10% from the measured ones, and within 25% four times in five, though small ones can be far off."}, "notes": ["The gradients are for atoms at rest. Vzz is the tensor's principal value of largest size. A coupling is the size of eQVzz/h, for the isotope's tabulated quadrupole moment Q (Stone, IAEA, INDC(NDS)-0833, 2021). A site's number counts its element's sites in the structure's order."], "caution": "Some of these results are doubtful; see the notes after them.", "structure": {"cell": {"a": 5.136, "c": 25.345}, "sites": [["Ca", "6c", 0, 0, 0.1238], ["Ca", "6c", 0, 0, 0.3742], ["Ag", "6c", 0, 0, 0.2487], ["Ge", "3a", 0, 0, 0]], "relaxed_in": "r²SCAN", "starting_structure": "a calculated one from the Alexandria database"}, "values": {"sites": {"Ca1": {"Vzz_1e21_V_per_m2": -1.94, "asymmetry": 0.0, "Vzz_axis": "along c (along its bonds to Ag and Ge)", "isotope": "43Ca", "quadrupole_coupling_size_MHz": 1.92, "highest_NQR_line_MHz": 0.411}, "Ca2": {"Vzz_1e21_V_per_m2": 1.76, "asymmetry": 0.0, "Vzz_axis": "along c (towards a neighbouring Ag)", "isotope": "43Ca", "quadrupole_coupling_size_MHz": 1.74, "highest_NQR_line_MHz": 0.372}, "Ag": {"Vzz_1e21_V_per_m2": -1.26, "asymmetry": 0.0}, "Ge": {"Vzz_1e21_V_per_m2": 0.09, "asymmetry": 0.0, "isotope": "73Ge", "quadrupole_coupling_size_MHz": 0.444, "highest_NQR_line_MHz": 0.074}}}, "ground_state": {"method": "r²SCAN", "program": "dft", "energy_above_hull_meV_per_atom": 113, "magnetic_order": "none"}, "notes_on_the_results": {"notes": ["At Ag and Ge, a coarser mesh of k-points may change the gradient by up to a quarter, or by 0.04 × 10²¹ V/m² where it is small."]}, "run_times": {"this_property": ["r²SCAN single point with electric field gradients, 2 runs (7 atoms): 5 s (1,323 k-points) and 11 s (2,048 k-points) on 16 vCPUs."]}}